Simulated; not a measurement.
{"formula": "YCu4In6", "space_group": "I-42m", "property": "relaxed structure and formation energy", "method": {"name": "r²SCAN", "program": "dft", "known_error": "On alloys and other crystals with few anions or none in our tests, it missed measured formation enthalpies by 0.05 eV per atom and volumes by 1.5% on average. Its competing phases and elements may have used any of our builds. Put on one zero, their energies agreed within 0.13 meV per atom in nine of ten, but about one magnetic run in fifty ended in another state."}, "notes": ["A learned potential took the relaxation's first steps, and DFT finished it. No distortion of lower symmetry was looked for, except any that an order of spins or orbitals brings, so the crystal may be unstable against one.", "The hull is built from a list of measured and predicted phases of these elements, in the same method. Most of those were relaxed by a learned potential and then loosely by DFT, which in a few left the potential's cell as it was.", "In our tests the cohesive energies of 22 transition metals missed by 0.4 eV per atom on average, and a compound carries its elements' errors in proportion.", "The states at the Fermi level are averaged over about 0.1 eV.", "A label such as In1 counts that element's sites, in the structure's order.", "The formation energy is relative to hcp Y (ferromagnetic in r²SCAN, unlike the real metal; the moments lower that metal by about 40 meV per Y atom), fcc Cu and tetragonal In.", "Our list of phases has no other structure of this formula, so none was compared."], "values": {"formation_energy_eV_per_atom": -0.182, "energy_above_hull_meV_per_atom": 44, "cohesive_energy_eV_per_atom": 3.28, "band_gap_eV": 0.0, "states_at_fermi_level_per_eV_per_atom": 0.27, "unenhanced_sommerfeld_coefficient_mJ_per_K2_per_mol_of_atoms": 0.64, "density_g_per_cm3": 7.77, "volume_Å3_per_atom": 20.04, "magnetic_order": "none", "dimensions_of_bonding": 3, "is_polar": false, "nearest_neighbours_Å": {"Cu–Cu": 2.52, "Cu–In": 2.55, "Y–In": 3.28}, "neighbours": {"Y": "12 In (4 at 3.28, 4 at 3.38 and 4 at 3.63 Å) and 4 Cu at 3.32 Å", "Cu": "2 Cu at 2.52 Å, 6 In at 2.55 to 2.76 Å and 1 Y at 3.32 Å [1 more Cu at 3.06 Å]", "In1": "4 Cu at 2.62 Å, 4 In at 3.22 Å and 2 Y at 3.38 Å", "In2": "4 Cu (1 at 2.55, 1 at 2.73 and 2 at 2.76 Å), 9 In at 3.22 to 3.69 Å and 2 Y at 3.28 and 3.63 Å"}, "lowest_mixture_of_other_formulas": [{"formula": "YCu6In6", "space_group": "Immm", "share_of_atoms": 0.657, "formation_energy_eV_per_atom": -0.194, "structure_is_from": "the Materials Project"}, {"formula": "CuIn2", "space_group": "Fm-3m", "share_of_atoms": 0.182, "formation_energy_eV_per_atom": -0.078, "structure_is_by_analogy": true}, {"formula": "YIn3", "space_group": "Pm-3m", "share_of_atoms": 0.162, "formation_energy_eV_per_atom": -0.528, "structure_is_from": "the Materials Project"}], "energy_above_that_mixture_meV_per_atom": 44}, "structure": {"cell": {"a": 6.764, "c": 9.638}, "sites": [["Y", "2a", 0, 0, 0], ["Cu", "8i", 0.16, 0.16, 0.4327], ["In", "4c", 0, 0.5, 0], ["In", "8i", 0.1878, 0.1878, 0.7148]], "relaxed_in": "r²SCAN", "before_relaxation": {"source": "a calculated one from the Alexandria database", "space_group": "I-42m", "cell": {"a": 6.852, "c": 9.762}, "sites": [["Y", "2a", 0, 0, 0], ["Cu", "8i", 0.1612, 0.1612, 0.4345], ["In", "4c", 0, 0.5, 0], ["In", "8i", 0.1872, 0.1872, 0.7159]]}}, "notes_on_the_results": {"notes": ["No lower state came from starting with parallel spins."]}, "run_times": {"relaxation_and_ground_state": ["The learned potential PET-MAD, first guess at the structure, which DFT may not use (11 atoms): 10 s on 4 vCPUs (AMD EPYC).", "r²SCAN single point, 5 runs (11 atoms): from 11 s (144 k-points, light settings) to 28 s (432 k-points) on 4 vCPUs (Intel Xeon), summing to 99 s.", "r²SCAN relaxation (11 atoms, 200 k-points, 5 steps): 15 s on 16 vCPUs (AMD EPYC).", "r²SCAN single point with band energies (11 atoms, 200 k-points, bands at 106 k-points): 15 s on 16 vCPUs (AMD EPYC).", "Together these used 15 vCPU-minutes."]}}